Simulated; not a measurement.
{"formula": "HfV2MoO6", "space_group": "R3", "property": "surface energy and band edges", "of": {"face": "(1 0 -1 1)", "terminations": ["O, with Mo at 0.39 Å beneath it as cut", "O, with V at 0.45 Å and O at 0.94 Å beneath it as cut"]}, "method": {"name": "r²SCAN+U (U = 1 eV on V and 2.7 eV on Mo) on a slab", "program": "our DFT code"}, "notes": ["The cut breaks 11.4 V–O (2.11 to 2.16 Å), 7.6 Mo–O (2.13 to 2.15 Å) and 3.8 Hf–O (2.16 Å) bonds per nm², for the two new faces together.", "The slab's two sides differ, so its energy and stress are their means, and any pair of numbers is in the order of the terminations.", "With a U, the d or f electrons at a face may have several states, and no other was sought.", "The slab is bare and stoichiometric. A learned potential (PET-OMat) chose its cut.", "The values leave out spin–orbit coupling.", "The remaining notes are on the crystal's structure and ground state.", "In r²SCAN+U, our DFT code puts Mo₂O₃, of which our lists have no measured sample, 0.2 eV per Mo below a mixture of Mo and MoO₂, with the metal at its fitted energy. VASP, whose U acts on other orbitals, puts it 0.1 eV above. So the energy of a reaction in which trivalent Mo changes its valence is unsure by a few tenths of an eV per Mo, which can bear on the energy above the hull.", "The gap in r²SCAN+U may be too narrow, but a U on Mo or W can also open a gap in a crystal that is really a metal.", "r²SCAN+U can choose the wrong magnetic order, or give one to a crystal that really has none."], "caution": "Some of these results are doubtful; see the notes after them.", "structure": {"cell": {"a": 5.218, "c": 14.505}, "sites": [["Hf", "3a", 0, 0, 0], ["V", "3a", 0, 0, 0.198], ["V", "3a", 0, 0, 0.7017], ["Mo", "3a", 0, 0, 0.5042], ["O", "9b", 0.0013, 0.3029, 0.6045], ["O", "9b", 0.0321, 0.6807, 0.7655]], "relaxed_in": "r²SCAN+U (U = 1 eV on V and 2.7 eV on Mo)", "starting_structure": "a calculated one from the Alexandria database", "slab": {"atoms": 100, "thickness_A": 21.6, "surface_cell": {"a": 5.22, "b": 10.13, "gamma": 90.0}}}, "values": {"mean_surface_energy_J_per_m2": null, "ionisation_energy_eV": null, "electron_affinity_eV": null}, "ground_state": {"method": "r²SCAN+U", "program": "our DFT code", "energy_above_hull_meV_per_atom": 65, "magnetic_order": "antiferromagnetic"}, "notes_on_the_results": {"notes": ["Those differ slightly, which adds to the error of any difference between the runs, and can by itself fail a check.", "As cut, the slab has an electric field inside, from a polar cut or from charge that passes between its sides, and it wasn't relaxed. Another termination of this face needn't have one. Such a field tilts a slab's levels, and makes its energy depend on its thickness. So its figures are unreliable, and none is given as a value.", "The remaining notes are on the crystal's structure and ground state.", "The crystal's relaxation began in space group P1 with 10 atoms in the primitive cell, and ended within 0.03 Å of the higher symmetry of space group R3.", "The lowest calculated mixture of competing phases rests on the fitted energy of Mo, with which that metal's compounds are usually off by 0.1 eV for each of its atoms, and seldom by over 0.3. Alloys and other metal-rich compounds of Mo are left out in r²SCAN+U, and one of them might lower the mixture."], "on_the_method": {"known_error": "None applies, since it gives no value."}}, "run_times": {"this_property": ["The learned potential PET-OMat, first guess at the structure, which DFT may not use (20 atoms): 9 s on 4 vCPUs (AMD EPYC).", "The learned potential PET-OMat, screening and relaxations of candidate slabs, 8 runs: from 7 s (at most 96 atoms) to 6.3 min (at most 196 atoms, 7 faces) on 16 vCPUs, summing to 15 min.", "Our DFT code, r²SCAN+U single point (60 atoms, 36 k-points, spin-polarised, cell with vacuum): 24 min on 16 vCPUs (AMD EPYC).", "Our DFT code, r²SCAN+U single point (60 atoms, 121 k-points, spin-polarised, cell with vacuum): 44 min on 32 vCPUs (Intel Xeon).", "Our DFT code, r²SCAN+U single point, 24 runs (spin-polarised): from 17 s (20 atoms, 156 k-points) to 57 min (160 atoms, 12 k-points, cell with vacuum) on 16 vCPUs, summing to 4.4 h.", "Our DFT code, r²SCAN+U single point, 8 runs (spin-polarised, cell with vacuum): from 13 min (100 atoms, 66 k-points) to 1.8 h (160 atoms, 44 k-points) on 32 vCPUs, summing to 5.9 h.", "Our DFT code, r²SCAN+U relaxation in a fixed cell, 6 runs (spin-polarised): from 2.5 min (20 atoms, 156 k-points, 7 steps) to 58 min (100 atoms, 10 k-points, cell with vacuum, 20 steps) on 16 vCPUs, summing to 1.9 h.", "Our DFT code, r²SCAN+U relaxation in a fixed cell, 4 runs (spin-polarised): from 8.8 min (20 atoms, 1,188 k-points, 6 steps) to 76 min (160 atoms, 21 k-points, cell with vacuum, 11 steps) on 32 vCPUs (Intel Xeon), summing to 2.6 h.", "Our DFT code, r²SCAN+U single point with band energies, 3 runs (spin-polarised): from 14 s (20 atoms, 98 k-points, bands at 1 k-point) to 43 min (160 atoms, 12 k-points, bands at 22 k-points, cell with vacuum) on 16 vCPUs, summing to 51 min.", "Our DFT code, r²SCAN+U single point with band energies (20 atoms, 32 k-points, bands at 1 k-point, spin-polarised): 10 s on 4 vCPUs (AMD EPYC).", "Our DFT code, r²SCAN+U single point with band energies (160 atoms, 44 k-points, bands at 22 k-points, spin-polarised, cell with vacuum): 64 min on 32 vCPUs (Intel Xeon).", "Our DFT code, HSE06 single point with band energies (20 atoms, 32 k-points, bands at 2 k-points, spin-polarised): 73 s on 16 vCPUs (AMD EPYC).", "Our DFT code, HSE06 single point (80 atoms, 4 k-points, spin-polarised, cell with vacuum): 2.5 h on 32 vCPUs (Intel Xeon).", "Together these used 534 vCPU-hours.", "These runs were for 9 cuts of its faces together."]}}